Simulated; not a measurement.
{"property": "adsorption energy", "adsorbate": "HfCl4", "adsorbate_name": "hafnium tetrachloride", "adsorbate_formula": "Cl4Hf", "surface": "TiN(111), with a full layer of NH in the places of the next N", "series": ["Adsorption of compounds of Hf on TiN(111), with a full layer of NH in the places of the next N, changing the ligands", "Adsorption of the compounds MCl4 on TiN(111), with a full layer of NH in the places of the next N, changing the central atom M", "Adsorption of HfCl4 on NHx-ended nitrides, changing the nitride", "Adsorption of HfCl4 on TiN(111), changing how the surface is ended"], "definition": "The energy of the slab with one adsorbate, less those of the relaxed clean slab and the free adsorbate, so that a negative one means binding. It has no zero-point, thermal or spin–orbit term.", "method": "Plane-wave PAW DFT, with a dipole correction and Gaussian smearing of 0.2 eV, extrapolated to none. r²SCAN+rVV10 relaxed the slabs at a cutoff of 570 eV with a shifted 2×2 mesh, and their energies are single points with a shifted 3×3 mesh. rev-vdW-DF2 and vdW-DF2 each relaxed the lowest structure and its references again, with no search of its own (so a looser form may be lower in it) and with the slab scaled to its own lattice, at 510 eV (570 for vdW-DF2). The free adsorbate is in a box, at Γ with 0.01 eV of smearing. The DFT code's cutoffs are the middle of a smooth edge, and its single points have its search for lower electronic states. The slab's runs have no spin.", "slab": "The slab was cut from the bulk crystal, with 7 atomic layers, of which 4 are Ti. The lowest 3 are held at the bulk's places. A held layer of O covers its back. Its cell has 48 Ti, 48 N, 12 H and 12 O, and one adsorbate on one side, which is 1.08 per nm².", "search": "The learned potential PET-MAD with D3 and another learned potential proposed poses from 208 starts and 48 further moves. DFT took a few steps in 7 trials, and went on to relax 1. The search was for the whole molecule, and didn't look for its reactions, whose products may lie much lower. Starts were put in contact, so a barrier may lie between the gas and a structure here.", "known_errors": "This sort of face wasn't checked against measurements. On others r²SCAN+rVV10 mostly bound small adsorbates too strongly, with mean errors of 23% for atoms, radicals and CO on bare metals, 31% for other molecules there and 41% on bare conducting compounds. Against the RPA on its own structures, on Cu, Ru, Mo and TiN, r²SCAN+rVV10 bound molecules more strongly by 0.42 eV on average (44%, in 38 cases), and atoms and radicals by 0.45 eV (12%, in 17). rev-vdW-DF2 did so by 21% and 13%. In 70 random cases, two searches that were at least as thorough as this one differed by over 0.05 eV in five (by up to 1.2 eV, or about 50%), and in a sixth only one of them found a minimum with the molecule whole. So a lower structure is missed in a few per cent or more. In 25 cases, 1.3 to 2 times the area moved the energy by 0.02 eV on average (1%), and 0.19 at most. On ten metallic faces two more held layers moved CO's and O's energies by 0.06 eV on average (2%), and by 0.13 at most.", "notes": ["The full, ordered layer is an idealised ending."], "adsorption_energy_eV": {"r²SCAN+rVV10": -1.57, "rev-vdW-DF2": -1.31, "vdW-DF2": -0.56}, "agreement": "The 3 functionals agree on the sign. They span 1.01 eV, or 64% of r²SCAN+rVV10's value.", "log10_of_the_desorption_rate_per_s": {"about": "Only an estimate, which takes the binding energy for the barrier. Its prefactor of 1e16 per second is assumed, and could be off by two or three powers of ten. Each 0.1 eV of error in the energy is about another, and r²SCAN+rVV10 mostly binds too strongly, so the true rate is probably higher, and may lie outside the range. A reaction may come first.", "150 °C": {"r²SCAN+rVV10": -3, "range_over_the_functionals": [-3, 9]}, "300 °C": {"r²SCAN+rVV10": 2, "range_over_the_functionals": [2, 11]}}, "in_r²SCAN+rVV10": {"geometry": {"about": "A bond here is a distance within 0.4 Å of the sum of two covalent radii, or 0.3 Å with H.", "binding": "Its Hf is bonded to 2 N of the surface. It accepts 7 hydrogen bonds.", "bonds_to_the_surface": {"adsorbate Hf (which had bonds to 4 Cl) to surface N (which had bonds to 1 H and 3 Ti)": {"ang": [2.28, 2.28], "bond_index_ICOBI": [0.48, 0.48]}}, "hydrogen_bonds_ang": [{"surface N–H···Cl": 2.25}, {"surface N–H···Cl": 2.26}, {"surface N–H···Cl": 2.29}, {"surface N–H···Cl": 2.31}, {"surface N–H···Cl": 2.51}, {"surface N–H···Cl": 2.52}], "height_of_its_lowest_Hf_over_the_outermost_N_ang": 1.85, "its_most_changed_bonds_free_and_adsorbed_ang": {"Hf–Cl": [[2.3, 2.478], [2.3, 2.477], [2.3, 2.458], [2.3, 2.458]]}, "largest_move_in_the_slab_but_for_H_ang": {"N": 0.13}, "shortest_distance_to_its_periodic_images_ang": 6.05}, "parts_of_the_energy_eV": {"straining_the_slab": 1.08, "straining_the_adsorbate": 3.41, "between_its_periodic_images_without_the_slab": 0.06, "joining_the_two_in_those_shapes": -6.12}, "rVV10's_term_within_the_whole_eV": -0.68, "bader_charges_e": {"net_on_the_adsorbate's_atoms": -0.19, "at_its_closest_bonds_before_and_after": {"adsorbate Hf (which had bonds to 4 Cl)": [2.39, 2.48], "surface N (which had bonds to 1 H and 3 Ti)": [-1.45, -1.59]}}, "dipole_of_the_free_adsorbate_debye": 0.01, "work_function_clean_and_covered_eV": [2.49, 5.8], "vibrations": {"about": "Harmonic and unscaled. The slab is fixed but for atoms bonded to the adsorbate (unless 6.5 or more times as heavy as their partner), so some modes are partly the slab's. The zero-point change is with all of it fixed. The adsorbed list has only modes with over 12% of their kinetic energy on the adsorbate, so it may lack the Hf–N stretching against the surface, in which mostly the slab's lighter atom moves. Modes against the surface are rough, and those under 100 cm⁻¹ aren't listed.", "free_per_cm": [398, 396, 396, 383, 103, 103, 103, 103, 103], "adsorbed_per_cm": [301, 283, 274, 243, 194, 179, 169, 154, 127, 126, 105, 102], "change_of_zero_point_energy_on_adsorption_eV": 0.02}, "structure": {"about": "In Å, from the slab's nearest atom, with z along the outward normal.", "cell_ang": [[10.347, 0.0, 0.0], [-5.174, 8.961, 0.0], [0.0, 0.0, 31.0]], "adsorbate": ["Hf 2.22 2.87 0.86", "Cl 3.85 4.48 1.79", "Cl 3.89 1.30 1.79", "Cl 0.59 4.47 1.78", "Cl 0.62 1.24 1.78"], "nearest_atoms_of_the_slab": ["H 0.00 0.00 0.00", "H 0.00 5.72 0.00", "N 2.50 4.29 -0.90", "N 2.50 1.45 -0.90", "H 2.78 4.95 -0.17", "H 2.78 0.78 -0.17", "H 5.04 5.77 0.00", "H 5.04 -0.05 0.00", "H -0.34 2.86 -0.01", "H 5.15 2.85 0.01", "N -0.05 2.87 -0.99", "N -0.06 -0.13 -1.02", "Ti 3.43 2.87 -2.09", "N -0.06 5.86 -1.02", "N 5.11 5.85 -1.02", "N 5.11 -0.11 -1.02", "N 5.13 2.87 -1.01", "Ti 0.79 1.38 -2.08", "Ti 0.79 4.36 -2.08", "H 2.56 7.33 0.02", "H 2.56 -1.62 0.02", "H -2.65 4.35 0.02", "H -2.65 1.37 0.02"]}}, "as_the_other_functionals_relaxed_it": {"rev-vdW-DF2": {"lattice_longer_by_percent": 0.1, "binding": "Its Hf is bonded to 3 N of the surface, in a hollow with no atom of the next layer beneath it. It accepts 5 hydrogen bonds.", "bond_from_its_Hf_to_N_ang": 2.29}, "vdW-DF2": {"lattice_longer_by_percent": 2.5, "binding": "Its Hf is bonded to 2 N of the surface. It accepts 6 hydrogen bonds.", "bond_from_its_Hf_to_N_ang": 2.37}}, "orbital_levels_from_the_vacuum_eV": {"about": "An empty level within 1.2 eV of the vacuum is left out.", "r²SCAN+rVV10": {"free_adsorbate": {"highest_filled": -8.66, "lowest_empty": -2.77}}}, "runs_below": "They are those on the slab with its adsorbate, and any that ran out of memory. The references' had like inputs, and are left out with their warnings. The first steps were stopped after six on purpose, which the DFT code can call a failure.", "run_times": ["relaxations with a learned potential, and not DFT (125 atoms): 11 s on one shared H100.", "search for poses with the learned potential PET-MAD-S 1.6.0 and D3 (125 atoms): 1,102 s on 16 vCPUs (AMD EPYC).", "r²SCAN+rVV10 first steps from several poses in the DFT code, 2 runs (125 atoms): 752 to 919 s each on 8 vCPUs (AMD EPYC).", "r²SCAN+rVV10 forces at displaced structures, for vibrations, in the DFT code (125 atoms): 3,675 s on 8 vCPUs (AMD EPYC).", "run in the DFT code that needed more memory, 2 runs: 398 to 790 s each on 8 vCPUs (AMD EPYC).", "r²SCAN+rVV10 single point (125 atoms): 577 s on 16 vCPUs (AMD EPYC).", "rev-vdW-DF2 relaxation (125 atoms): 319 s on 8 vCPUs (AMD EPYC).", "rev-vdW-DF2 single point (125 atoms): 152 s on 8 vCPUs (AMD EPYC).", "vdW-DF2 relaxation (125 atoms): 213 s on 8 vCPUs (AMD EPYC).", "vdW-DF2 single point (125 atoms): 107 s on 16 vCPUs (AMD EPYC)."]}